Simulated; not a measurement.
{"formula": "BaSr2GaO4F", "space_group": "I4/mcm", "property": "point defect", "of": {"defect": "Li on Sr's site"}, "method": {"name": "r²SCAN supercell at one k-point, searched from several starting structures in PBEsol, corrected for its size, and set against HSE06's band edges", "program": "VASP 6.6.1, with our DFT code for the band edges and the permittivity, and pydefect 0.10.1 for the correction", "known_error": "Twenty-four acceptors' levels were 0.26 eV from measured ones on average, and mostly too deep; formation energies were 0.5 eV off for Schottky and Frenkel pairs, nearly all in halides, and a like calculation of neutral oxygen vacancies was 0.8 eV off."}, "notes": ["Charges from +1 to −1 were calculated, in a supercell of 72 atoms whose images lie 9.8 Å apart. There, at one mean-value k-point, away from Γ, VASP relaxed eight defect structures with PBEsol, and then, with r²SCAN, the best at each charge that the defect held. A relaxation stops, often at its first step in the second functional, once it is predicted to gain under 4 meV more in the first or 8 meV in the second, and that gain is counted. One that runs out of steps may have up to 50 meV left. The size correction (after Kumagai and Oba) uses a static permittivity of 13.5 to 14.7 by axis.", "Only the nearest neighbours are listed, so longer bonds may be left out.", "The remaining notes are on the crystal's structure and ground state.", "The gap in r²SCAN is typically 20 to 30% too narrow, by our tests."], "caution": "Some of these results are doubtful; see the notes after them.", "structure": {"cell": {"a": 6.904, "c": 11.427}, "sites": [["Ba", "4a", 0, 0, 0.25], ["Sr", "8h", 0.1676, 0.6676, 0], ["Ga", "4b", 0, 0.5, 0.25], ["O", "16l", 0.1432, 0.6432, 0.3577], ["F", "4c", 0, 0, 0]], "relaxed_in": "r²SCAN", "starting_structure": "a calculated one from the Materials Cloud three-dimensional crystals database, as copied in the data set Massive Atomic Diversity"}, "values": {"stable_charges": null, "transition_levels": null, "formation_energy_with_fermi_level_at_valence_band_top_eV": null, "formation_energy_with_fermi_level_in_mid_gap_eV": null}, "ground_state": {"method": "r²SCAN", "program": "our DFT code", "energy_above_hull_meV_per_atom": 0, "magnetic_order": "none"}, "notes_on_the_results": {"notes": ["The band edges are HSE06's, by our DFT code, 5.7 eV apart. Aligned by the mean electrostatic potential, HSE06's valence-band top lies 0.79 eV below r²SCAN's, and its conduction-band bottom 0.20 eV above r²SCAN's, whose gap is 4.75 eV with the supercell's settings. Unless it is said below, a deep level stays put while those edges move, so its depth changes by that edge's shift.", "The defect's levels aren't settled, since at a charge of +1 the whole cell rearranged. Started from the same rearrangement, the perfect supercell gains nothing that matters in PBEsol, so the rearrangement is the defect's own, and reaches too far for this cell.", "The study goes on without counting those runs of the defect, so none of the numbers below is settled. That leaves no calculated state at a charge of +1, though one there may be stable. It may lie far lower, so any formation energy below may be far too high, and any charge beyond those that were calculated is a guess. As the Fermi level rises through the gap, the defect's charge goes from 0 to −1. (0/−1) lies 1.08 eV above the valence-band top and 4.65 eV below the conduction-band bottom: its hole traps itself on a single O (one with 2 Ba, 1 Ga and 2 Sr neighbours). That comes from the closed shell's own orbital, counted from the band edge, which avoids the self-interaction that spreads such a carrier. This level moves with that edge, so HSE06's shift is no part of its depth.", "At a charge of −1, it has 2 O at 1.95 Å and 2 F at 2.36 to 2.50 Å, where Sr had 6 O at 2.46 to 2.70 Å and 2 F at 2.57 Å (of which 4 O are now 3.30 to 3.37 Å away), and lies 0.7 Å off the site. At a charge of 0 the defect has the trapped hole. 63% of its orbital is on one O, with 29% in all on two more O nearby. The first O's bond to Ga, of 1.85 Å, lengthens by 0.03 Å, its 2 bonds to Sr, of 2.44 to 2.62 Å, lengthen by 0.14 Å, and its 2 bonds to Ba, of 2.77 to 2.90 Å, lengthen by between 0.03 and 0.14 Å. Farther out, two O at 2.92 to 3.15 Å move most, by 0.17 to 0.19 Å inwards.", "Formation energy, not settled: −0.10 eV with the Fermi level in mid-gap (1.69 eV at the valence-band top and −2.96 eV at the conduction-band bottom), under the conditions of growth that favour the defect most, with chemical potentials, counted from the elements at 0 K, of −2.48 eV for Li and −5.11 eV for Sr, in equilibrium with O₂ gas at 1000 K and 1 bar, solid Ba₃GaO₄F (structure by analogy), solid LiBaF₃ from the Materials Project, solid Li₅GaO₄ from the Materials Project and solid LiGaO₂ from the Materials Project. Where the energy is below zero, the defect would form until it had moved the Fermi level.", "At a charge of 0 the defect can capture an electron from the conduction-band bottom, which frees 4.65 eV. Its luminescence isn't settled, since its levels aren't, so these numbers are only for information. The atoms then move, by 2.9 amu^½ Å in mass-weighted distance, and give 1.10 eV to phonons, so the emission peaks at 3.55 eV. Of that relaxation, 0.39 eV is the correction for the cell's size, mostly for the ions' polarisation beyond it. The motion and its forces are only those within the cell. By the forces that set off that motion, the phonons' mean energy is 44 meV, and so the Huang–Rhys factor is 25. That makes the band 0.52 eV wide at half its height in the cold, and 0.62 eV at 300 K. The two states' parabolas cross 2.9 eV up, which is the classical barrier to capture without light. Any error in HSE06's gap passes into these energies.", "At a charge of +1 at least one starting structure didn't settle, or rearranged the whole cell, and is left out.", "These further numbers aren't settled. A state at a charge of +1 isn't counted, since the whole cell rearranged. If it is counted, then by r²SCAN's own states, at +1 and −1, without the trapped one, (+1/−1) lies 0.07 eV above the valence-band top."]}, "run_times": {"this_property": ["Our DFT code, r²SCAN single point (18 atoms, 32 k-points): 5 s on 4 vCPUs (Intel Xeon 6975P-C).", "Our DFT code, HSE06 single point with band energies (18 atoms, 3×3×3 k-mesh, bands at 1 k-point): 40 s on 16 vCPUs (AMD EPYC).", "Our DFT code, r²SCAN single point with band energies (18 atoms, 75 k-points, bands at 4 k-points): 12 s on 4 vCPUs (AMD EPYC).", "Our DFT code, r²SCAN DFPT Γ-point phonons, permittivity and Born charges with their ground state (18 atoms, 32 k-points, further k-points of its own for the field's response): 28 s on 16 vCPUs (AMD EPYC).", "pydefect, finite-size charge corrections, 17 runs: 2 to 3 s each on 4 vCPUs, summing to 38 s.", "Its runs, timed or not, include those on the perfect crystal, and any on an element, but not those behind its hull of competing phases."]}}